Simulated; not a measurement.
{"material": "amorphous Zr₉₅La₅ oxide", "family": "amorphous high-κ oxides", "design": {"base": "Zr", "second": "La", "second_percent": 5, "third": null, "third_percent": 0, "fourth": null, "fourth_percent": 0, "nitrogen": 0}, "nominal_atomic_percent": {"La": 1.68, "O": 66.39, "Zr": 31.93}, "method": "One cell of this glass, which learned potentials quenched from the melt and DFT then relaxed. One cell's values scatter about the glass's. Springs kept the hot anions from pairing. So fast a quench leaves more disorder than a real glass has, and the composition may really crystallise or unmix. VASP then calculated the cells in r²SCAN+rVV10 at one k-point, without spin. A cell counts as relaxed if no force is over 0.15 eV/Å. A learned potential proposes how the ions follow a strain or a field, and directions in which it slides are pinned. That can leave one cell's modulus a fifth too high. The moduli are Voigt's averages, an upper bound. Neighbours are counted within 1.32 times the cation's usual distance to its three nearest anions, and their means are over the cations. The mean bond length averages each kind of bond's median. The formation energy is from the elements' crystals and molecules, whose runs had their own cutoff and k-meshes, with no correction. The electrons' responses are plain r²SCAN's. The spectrum is of independent electrons on a finer mesh, with the empty bands raised by HSE06's shift. Tauc's line is fitted where α is 30,000 to 200,000 per cm, and no gap is given where it ends well below the cells' lowest transitions. The index is at 633 nm, from ε∞ in a finite field, with that spectrum's dispersion.", "check_against_measurements": {"summary": "Against measurements on dense films and bulk glasses of oxides and oxynitrides, this method's mean error, and its root-mean-square error in a change, were: density 1% low and 5% (45 cases); Young's modulus 18% low and 21% (29 cases); index 1% high and 3% (34 cases); dielectric constant κ 3% low and 37% (76 cases); Tauc gap 13% low and 23% (31 cases, and 1 with no value). Over amorphous materials of all sorts, they were 1% high and 2% for 50 bond lengths, and 1% high and 13% for 53 coordination numbers. No formation energy or thermal conductivity was compared.", "properties": {"density": {"bar": "met", "least_change_taken_as_resolved": "12%"}, "Young's modulus": {"bar": "missed, with an error in a change of 21% (23% among films), against a bar of 11% and 64% for predicting no change", "least_change_taken_as_resolved": "26%"}, "refractive index": {"bar": "missed, with an error in a change of 4.1% among films, against a bar of 3.5% and 19% for predicting no change", "least_change_taken_as_resolved": "7%"}, "dielectric constant κ": {"bar": "missed, with an error in a change of 37% (45% among films), against a bar of 15% and 90% for predicting no change", "least_change_taken_as_resolved": "57%"}, "Tauc gap": {"bar": "missed, with an error in a change of 23%, against a bar of 9% and 39% for predicting no change", "least_change_taken_as_resolved": "26%"}, "mean bond length": {"bar": "missed, with an error in a change of 2.7% among films, against a bar of 2% and 22% for predicting no change", "least_change_taken_as_resolved": "4%"}, "mean coordination number": {"bar": "missed, with an error in a change of 13% (15% among films), against a bar of 10% and 69% for predicting no change", "least_change_taken_as_resolved": "17%"}}}, "known_limit": "In the comparison with measurements, five of nine films with much La or Zr had a calculated κ of 1.6 to 1.8 times the measured one, though two of LaLuO₃ had a third too little. So a rise in κ that comes from adding either may not be real.", "atoms_in_the_cell": {"La": 2, "O": 67, "Zr": 32}, "density_g_per_cm3": 5.518, "youngs_modulus_gpa": 144.213, "mean_coordination": 6.647, "mean_bond_length_angstrom": 2.155, "formation_energy_ev_per_atom": -3.672, "static_dielectric_constant": 22.274, "refractive_index": 2.18, "tauc_gap_ev": 5.149, "bulk_modulus_gpa": 123.06, "shear_modulus_gpa": 55.267, "electronic_dielectric_constant": 4.59, "hse06_gap_between_levels_at_gamma_ev": 5.206, "failures": [], "structure_from_the_learned_potential": {"cubic_cell_side_angstrom": 10.87, "positions_angstrom": {"La": [[2.855, 1.293, 6.288], [0.418, 6.205, 4.945]], "O": [[5.004, 5.443, 3.206], [6.965, 8.986, 10.068], [3.732, 3.427, 6.362], [0.723, 8.292, 0.674], [2.446, 4.898, 3.9], [1.377, 10.606, 4.859], [6.971, 5.433, 7.557], [1.187, 4.767, 6.798], [1.442, 10.178, 7.72], [8.178, 7.017, 9.173], [6.388, 0.489, 3.596], [9.524, 7.272, 6.748], [3.396, 7.836, 0.997], [3.988, 0.574, 8.362], [9.852, 6.293, 0.706], [7.248, 0.717, 9.258], [8.837, 8.792, 1.069], [7.754, 3.827, 3.018], [9.468, 3.739, 8.612], [9.584, 3.102, 0.795], [2.058, 5.036, 9.624], [3.683, 10.118, 10.409], [10.299, 9.425, 6.008], [3.911, 9.398, 6.332], [0.69, 2.278, 5.344], [3.133, 10.219, 2.453], [7.451, 6.378, 4.853], [1.34, 2.731, 1.402], [7.373, 6.031, 2.053], [5.976, 3.962, 5.553], [3.02, 2.257, 3.859], [0.463, 10.384, 2.036], [4.168, 0.017, 4.494], [1.943, 7.868, 9.074], [1.687, 7.483, 6.504], [9.217, 10.008, 3.641], [4.393, 5.845, 7.792], [7.716, 4.664, 0.085], [9.534, 4.828, 6.089], [1.557, 7.807, 3.307], [4.214, 7.784, 3.78], [6.676, 8.46, 6.781], [9.629, 7.469, 3.854], [5.682, 10.758, 1.082], [6.395, 8.335, 1.757], [7.943, 10.536, 5.965], [10.555, 4.536, 3.367], [4.674, 8.279, 8.96], [10.485, 1.664, 3.187], [4.163, 4.768, 1.024], [6.36, 2.546, 0.293], [1.251, 2.253, 8.081], [5.804, 1.091, 6.467], [10.798, 6.469, 8.76], [1.688, 5.473, 1.255], [5.878, 6.735, 10.533], [9.664, 1.281, 9.974], [10.018, 9.621, 9.064], [6.858, 8.919, 4.167], [8.57, 2.552, 5.78], [9.945, 1.064, 7.152], [1.187, 0.447, 10.657], [6.889, 2.953, 8.317], [3.742, 1.808, 0.747], [4.23, 3.142, 9.391], [5.267, 2.883, 2.876], [8.584, 0.44, 1.166]], "Zr": [[3.318, 9.524, 8.293], [8.539, 8.496, 5.414], [5.286, 3.999, 7.612], [4.583, 0.947, 2.638], [10.605, 1.293, 1.158], [0.85, 6.54, 10.608], [7.83, 4.311, 4.967], [6.114, 4.226, 1.528], [2.835, 9.258, 4.343], [7.668, 1.328, 7.12], [9.021, 5.64, 7.98], [10.639, 3.164, 6.922], [10.408, 8.623, 2.399], [6.215, 7.095, 3.467], [4.937, 1.271, 10.111], [6.256, 7.22, 8.32], [2.095, 9.765, 0.833], [2.344, 6.004, 7.855], [1.129, 3.049, 3.407], [5.834, 10.191, 5.55], [9.232, 4.706, 1.851], [3.12, 6.383, 2.425], [0.173, 8.399, 7.702], [8.109, 2.793, 10.085], [2.83, 3.679, 0.121], [10.341, 0.401, 5.004], [4.224, 3.855, 4.376], [8.484, 10.269, 10.225], [7.383, 10.158, 2.409], [7.762, 7.102, 0.303], [0.349, 0.645, 8.794], [5.081, 8.673, 0.148]]}}, "structure_relaxed_by_dft": {"cubic_cell_side_angstrom": 10.871, "positions_angstrom": {"La": [[2.864, 1.284, 6.294], [0.425, 6.203, 4.938]], "O": [[5.011, 5.44, 3.2], [6.961, 8.983, 10.07], [3.728, 3.433, 6.356], [0.713, 8.305, 0.668], [2.446, 4.89, 3.888], [1.379, 10.6, 4.857], [6.978, 5.418, 7.564], [1.195, 4.769, 6.801], [1.442, 10.184, 7.724], [8.174, 7.028, 9.168], [6.38, 0.49, 3.603], [9.526, 7.268, 6.742], [3.393, 7.824, 0.987], [3.988, 0.581, 8.369], [9.849, 6.312, 0.697], [7.246, 0.708, 9.255], [8.835, 8.806, 1.073], [7.749, 3.837, 3.017], [9.455, 3.739, 8.609], [9.575, 3.099, 0.804], [2.06, 5.05, 9.621], [3.686, 10.126, 10.414], [10.298, 9.431, 6.016], [3.9, 9.42, 6.344], [0.693, 2.287, 5.342], [3.151, 10.192, 2.453], [7.442, 6.37, 4.861], [1.334, 2.732, 1.398], [7.39, 6.039, 2.058], [5.984, 3.956, 5.549], [3.029, 2.25, 3.854], [0.473, 10.386, 2.044], [4.163, 0.01, 4.498], [1.941, 7.873, 9.078], [1.69, 7.491, 6.499], [9.216, 10.011, 3.645], [4.401, 5.851, 7.784], [7.732, 4.675, 0.088], [9.547, 4.827, 6.089], [1.545, 7.814, 3.295], [4.203, 7.758, 3.792], [6.663, 8.443, 6.768], [9.626, 7.465, 3.854], [5.691, 10.766, 1.076], [6.388, 8.336, 1.761], [7.939, 10.528, 5.977], [10.543, 4.523, 3.373], [4.671, 8.284, 8.965], [10.498, 1.654, 3.188], [4.155, 4.767, 1.024], [6.359, 2.565, 0.285], [1.251, 2.263, 8.102], [5.8, 1.08, 6.479], [10.803, 6.471, 8.751], [1.673, 5.477, 1.256], [5.877, 6.725, 10.529], [9.66, 1.278, 9.975], [10.01, 9.62, 9.053], [6.859, 8.921, 4.162], [8.568, 2.548, 5.784], [9.955, 1.07, 7.147], [1.18, 0.442, 10.658], [6.88, 2.94, 8.323], [3.741, 1.806, 0.753], [4.228, 3.148, 9.393], [5.272, 2.882, 2.87], [8.582, 0.45, 1.168]], "Zr": [[3.312, 9.532, 8.31], [8.537, 8.5, 5.414], [5.296, 3.996, 7.604], [4.573, 0.949, 2.647], [10.609, 1.295, 1.158], [0.853, 6.554, 10.602], [7.846, 4.31, 4.968], [6.119, 4.233, 1.528], [2.841, 9.245, 4.355], [7.671, 1.321, 7.132], [9.022, 5.651, 7.977], [10.647, 3.168, 6.926], [10.414, 8.625, 2.406], [6.218, 7.097, 3.47], [4.944, 1.268, 10.113], [6.242, 7.212, 8.324], [2.093, 9.764, 0.839], [2.353, 6.007, 7.85], [1.139, 3.047, 3.407], [5.835, 10.182, 5.559], [9.236, 4.723, 1.847], [3.124, 6.363, 2.408], [0.163, 8.405, 7.695], [8.12, 2.805, 10.094], [2.829, 3.67, 0.099], [10.349, 0.4, 5.002], [4.232, 3.855, 4.375], [8.487, 10.263, 10.228], [7.38, 10.173, 2.408], [7.768, 7.109, 0.299], [0.345, 0.649, 8.797], [5.083, 8.678, 0.151]]}}, "run_times": ["melt and quench on the learned potential PET-MAD-S 1.6 (with VASP's single points, to correct its pressure), 6 runs (99 to 101 atoms): 3,101 to 14,893 s each on 4 vCPUs (AMD EPYC, Intel Xeon).", "r²SCAN+rVV10 relaxation in VASP, 6 runs (99 to 101 atoms): 346 to 1,426 s each on 16 vCPUs (AMD EPYC).", "r²SCAN response to a field in VASP, 4 runs (101 atoms): 1,678 to 3,259 s each on 16 vCPUs (AMD EPYC, Intel Xeon).", "r²SCAN+rVV10 force constants in VASP, 4 runs (101 atoms): 315 to 711 s each on 16 vCPUs (AMD EPYC, Intel Xeon).", "r²SCAN+rVV10 elastic constants in VASP, 6 runs (99 to 101 atoms): 519 to 1,514 s each on 16 vCPUs (AMD EPYC).", "HSE06 levels in VASP, 4 runs (101 atoms): 254 to 460 s each on 16 vCPUs (AMD EPYC, Intel Xeon).", "r²SCAN optical spectrum in VASP, 4 runs (101 atoms): 938 to 1,289 s each on 16 vCPUs (AMD EPYC, Intel Xeon)."]}